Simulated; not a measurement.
{"formula": "Sr3Fe2O5Cl2", "space_group": "I4/mmm", "property": "magnetic ground state among collinear orders", "method": {"name": "r²SCAN+U (U = 2.5 eV on Fe)", "program": "dft", "known_error": "On oxides and halides with a U in our tests, it told rightly whether a magnet has a net moment or is an antiferromagnet in 158 of 184, missed measured ordered moments by 0.3 μB on average, and gave an order to 10 of 11 that really have none. Its competing phases and elements may have used one too. Put on one zero, their energies agreed within 0.13 meV per atom in nine of ten, but about one magnetic run in fifty ended in another state."}, "notes": ["The moments are spins alone, and a site's is that within a sphere whose radius is about 0.4 of its atom's shortest bond.", "In our tests on oxides, the gap in r²SCAN with a U missed measured ones by 0.5 eV on average, and was about as often too wide as too narrow."], "caution": "Some of these results are doubtful; see the notes after them.", "structure": {"cell": {"a": 3.953, "c": 23.923}, "sites": [["Sr", "2a", 0, 0, 0], ["Sr", "4e", 0, 0, 0.1559], ["Fe", "4e", 0, 0, 0.4215], ["O", "2b", 0, 0, 0.5], ["O", "8g", 0, 0.5, 0.0894], ["Cl", "4e", 0, 0, 0.2959]], "relaxed_in": "r²SCAN+U (U = 2.5 eV on Fe)", "starting_structure": "a measured one from the Crystallography Open Database"}, "values": {"magnetic_order": "antiferromagnetic", "kind_of_order_is_decided_in_this_method": true, "net_moment_μB_per_formula_unit": 0.0, "site_moments_μB": {"Fe": [3.76, -3.76]}, "list_of_orders": [{"order": "the ground state's order (spins opposed in all of the Fe–Fe pairs at 3.79 Å, all at 3.97 Å and half at 8.64 Å)", "energy_meV_per_magnetic_atom": -293}, {"order": "spins opposed in all of the Fe–Fe pairs at 3.79 Å, half at 3.97 Å and half at 8.64 Å", "energy_meV_per_magnetic_atom": -211}, {"order": "spins opposed in none of the Fe–Fe pairs at 3.79 Å, all at 3.97 Å and half at 8.64 Å", "energy_meV_per_magnetic_atom": -205}, {"order": "spins opposed in none of the Fe–Fe pairs at 3.79 Å, half at 3.97 Å and half at 8.64 Å", "energy_meV_per_magnetic_atom": -112}, {"order": "parallel spins", "energy_meV_per_magnetic_atom": 0}]}, "measured": ["The measured magnetic order is antiferromagnetic, in a G-type pattern, down to 17 K, by neutron diffraction, on a powder (Knee et al., Solid State Sciences, 2004).", "The measured ordered moment of its Fe atoms is 4.4 μB, at a low temperature, by neutron diffraction, on a powder (Knee et al., Solid State Sciences, 2004).", "A real order can be non-collinear, or repeat over a longer distance than any of the few arrangements that are calculated.", "An ordered moment that is measured by neutrons includes the orbital part, and in an antiferromagnet is lowered by zero-point fluctuations of the spins, while a calculated one is the spin within a sphere."], "ground_state": {"method": "r²SCAN+U", "program": "dft", "energy_above_hull_meV_per_atom": 0}, "notes_on_the_results": {"notes": ["By their coarse meshes of k-points, the list's energies can be several meV off.", "Spins are opposed in all of the Fe–Fe pairs at 3.76 Å and in all at 3.95 Å. The pairs that O bridges at over 140° are Fe–O–Fe at 3.76 Å (180°) and 3.95 Å (165°), all opposed.", "This is the lowest state found from nine collinear starts. The list's distances and energies, per Fe, are from rougher runs with fewer k-points, on the structure relaxed from parallel spins. With the two compared states relaxed and with the full k-points, this state lies 299 meV per Fe below parallel spins. The list leaves out further states, from −110 up."]}}